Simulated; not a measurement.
{"formula": "SrThAs2", "space_group": "R-3m", "property": "Bader charges", "method": {"name": "r²SCAN+rVV10, with Bader's analysis of the density", "program": "our DFT code", "known_error": "In our tests on over 100 crystals, our DFT code's and VASP's mean charges of an element differed by 0.01 e in the median, and by about 0.3 e at most, in perchlorates, where our DFT code's match a calculation with all the electrons."}, "notes": ["A Bader charge is not an oxidation state: in a salt it's usually smaller, and in an alloy it also counts how the atoms share the space.", "Our own script averages the atoms' charges, and gives any maximum of the density on a bond between two like atoms of a non-metal or metalloid to those atoms.", "The values leave out spin–orbit coupling.", "The remaining notes are on the crystal's structure and ground state.", "With spin–orbit coupling a gap in r²SCAN+rVV10 is usually too narrow, so it needn't be nearer the real one than the gap without."], "caution": "The crystal's structure or ground state is in some doubt; see the notes after the results.", "values": {"mean_charges_e": {"Sr": 1.43, "Th": 2.03, "As": -1.73}, "mean_basin_volumes_Å3": {"Sr": 19.8, "Th": 23.3, "As": 37.0}}, "structure": {"cell": {"a": 4.347, "c": 21.483}, "sites": [["Sr", "3a", 0, 0, 0], ["Th", "3b", 0, 0, 0.5], ["As", "6c", 0, 0, 0.2425]], "relaxed_in": "r²SCAN+rVV10", "starting_structure": "a calculated one from the Alexandria database"}, "ground_state": {"method": "r²SCAN+rVV10", "program": "our DFT code", "energy_above_hull_meV_per_atom": 0, "magnetic_order": "none"}, "notes_on_the_results": {"notes": ["The remaining notes are on the crystal's structure and ground state.", "At its size, the gap in r²SCAN+rVV10 is typically 20 to 40% too narrow, by our tests, and can be under half the real one."]}, "run_times": {"this_property": ["Our DFT code, r²SCAN+rVV10 single point with Bader charges (4 atoms, 392 k-points): 11 s on 4 vCPUs (AMD EPYC)."]}}